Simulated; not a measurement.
{"formula": "Co3Se8", "space_group": "R-3", "property": "orbital make-up of the electronic states", "method": {"name": "r²SCAN, with Löwdin's projections of the states", "program": "our DFT code", "known_error": "In our tests on 61 crystals, our DFT code and VASP agreed within 0.05 eV on a centre and 1 point on a share nine times in ten, but another choice of orbitals often changes a share by 10 to 60% of itself, and typically moves a centre by 0.1 eV, or by 0.3 for an early metal's d and 0.7 for a metal's p."}, "notes": ["Our DFT code projects the states on free atoms' orbitals, made orthogonal by Löwdin's method, and our own script averages over energy, so counts and shares are approximate.", "A shell's centre is the mean energy of the middle 80% of its filled states, over all its element's atoms, and its marks are the means around their 10% and 90% points. Its count includes its share of the bonds, so a formally empty shell has one too.", "Energies are from the Fermi level, and states are counted down to −12 eV, or −17 for Se 4p. A shell may have gaps between its marks, so its centre is a mean and needn't be a level. Weight in a distant band can pull a mark far out, and the centre too.", "Densities of states are of both spins, and are converged to about 5%, except beside narrow peaks and in dips. Those at the Fermi level are averaged over about 0.1 eV, so beside a steep edge they take in its tail.", "The rest of the states lies in shells that aren't named, such as most elements' outer s, or in no orbital, as between the atoms. Most metals' empty p shells aren't projected on, so their neighbours' counts and shares take in part of that weight.", "These states are calculated without spin–orbit coupling, which would split Se 4p.", "The remaining notes are on the crystal's structure and ground state.", "Without a U, r²SCAN can turn an insulating sulfide or selenide with moments into a metal, as r²SCAN did GaV₄S₈ in our tests, though most such metals had no gap in HSE06 either.", "r²SCAN can give a metal moments that are too large, or that the real one lacks, and can choose the wrong order."], "structure": {"cell": {"a": 8.32, "c": 9.986}, "sites": [["Co", "9d", 0.5, 0, 0.5], ["Se", "6c", 0, 0, 0.123], ["Se", "18f", 0.0088, 0.2601, 0.3715]], "relaxed_in": "r²SCAN", "starting_structure": "a calculated one, made by putting other elements into a structure from the Materials Project or the Crystallography Open Database and relaxing it with the learned potential PET-OMat"}, "values": {"filled_shells": {"Co 3d": {"electrons_per_atom": 7.8, "centre_eV": -2.13, "lower_mark_eV": -4.2, "upper_mark_eV": -1.0}, "Se 4p": {"electrons_per_atom": 4.2, "centre_eV": -4.12, "lower_mark_eV": -7.3, "upper_mark_eV": -1.3}}, "states_at_the_fermi_level_per_eV_per_atom": 0.14, "mean_states_per_eV_per_atom_in_ranges_from_the_fermi_level": {"−1.5 to 0 eV": 0.61, "−0.3 to 0 eV": 0.16, "0 to 0.3 eV": 0.14, "0 to 1.5 eV": 0.53}, "shares_at_the_fermi_level_percent": {"Co 3d": 51, "Se 4p": 42, "the rest": 7}, "states_at_the_fermi_level_per_eV_per_atom_of_its_element": {"Co 3d": 0.26, "Se 4p": 0.078}}, "ground_state": {"method": "r²SCAN", "program": "our DFT code", "energy_above_hull_meV_per_atom": 11, "magnetic_order": "ferromagnetic"}, "notes_on_the_results": {"notes": ["Within 1.5 eV of the Fermi level the density of states, per eV and atom and averaged over about 0.1 eV, is highest (1.59) at the lower end of that range. Within 1.5 eV of the Fermi level it is lowest (0.12) at −0.35 eV."]}, "run_times": {"this_property": ["Our DFT code, r²SCAN single point with density of states (11 atoms, 6×6×6 k-mesh, 11×11×11 k-mesh for the density of states, spin-polarised): 58 s on 16 vCPUs (AMD EPYC)."]}}